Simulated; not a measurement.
{"formula": "Ga2O3", "space_group": "R-3c", "property": "point defect", "of": {"defect": "interstitial O"}, "method": {"name": "HSE06 supercell at one k-point, with the atoms relaxed from where r²SCAN left them after a search in PBEsol, and corrected for its size", "program": "VASP 6.6.1, with our DFT code for the band gap and the permittivities, and pydefect 0.10.1 for the correction", "known_error": "This sort of defect wasn't checked systematically, but donors' levels deeper than 0.1 eV were 0.3 eV from measured ones on average, and anion vacancies' 0.5 eV; those tests had no relaxation in the hybrid."}, "notes": ["Charges from +2 to −2 were calculated, in a supercell of 80 atoms whose images lie 10.0 Å apart. There, at one mean-value k-point, away from Γ, VASP relaxed 21 defect structures with PBEsol, and then, with r²SCAN, the best at each charge that the defect held. A relaxation stops, often at its first step in the second functional, once it is predicted to gain under 4 meV more in the first or 8 meV in the second, and that gain is counted. One that runs out of steps may have up to 50 meV left. The size correction (after Kumagai and Oba) uses a static permittivity of 12.3 to 18.0 by axis.", "Each charge's spin was chosen in PBEsol, at a k-point that splits degenerate levels, so a higher one may be the true one. Only the nearest neighbours are listed, so longer bonds may be left out.", "The remaining notes are on the crystal's structure and ground state.", "The measured crystal that matches it was made under high pressure, and may be only metastable at normal pressure.", "A real form can lie above another if it is made at high pressure or temperature. DFT can also misrank two forms, as r²SCAN puts rutile above anatase, and hcp Co above bcc.", "The gap in r²SCAN is typically 20 to 30% too narrow, by our tests."], "caution": "Some of these results are doubtful; see the notes after them.", "values": {"host_band_gap_eV": 4.62, "stable_charges": [2, 1, 0, -2], "transition_levels": [{"charges": "+2/+1", "above_valence_band_eV": 0.46, "below_conduction_band_eV": 4.17}, {"charges": "+1/0", "above_valence_band_eV": 1.33, "below_conduction_band_eV": 3.29}, {"charges": "0/-2", "above_valence_band_eV": 3.52, "below_conduction_band_eV": 1.1}], "capture_of_a_carrier": {"charge_before": 1, "captures": "electron", "zero_phonon_line_eV": 3.29, "relaxation_energy_eV": 1.55, "mean_phonon_energy_meV": 91, "huang_rhys_factor": 17.0, "classical_barrier_to_nonradiative_capture_eV": 0.48, "emission_peak_if_radiative_eV": 1.74, "emission_width_at_300_K_eV": 0.91}}, "structure": {"cell": {"a": 4.985, "c": 13.441}, "sites": [["Ga", "12c", 0, 0, 0.1446], ["O", "18e", 0.3036, 0, 0.25]], "relaxed_in": "r²SCAN", "starting_structure": "a measured one from the Crystallography Open Database"}, "ground_state": {"method": "r²SCAN", "program": "our DFT code", "energy_above_hull_meV_per_atom": 18, "magnetic_order": "none"}, "notes_on_the_results": {"notes": ["VASP then relaxed the perfect cell and six of the defect's structures in HSE06, on the same lattice. The perfect cell's atoms hardly moved. The valence-band top is the perfect cell's highest level, moved by r²SCAN's step from its k-point to the true top, and the gap of 4.6 eV is HSE06's by our DFT code.", "With r²SCAN, VASP also ran the states that are stable or nearly so in a larger supercell, of 190 atoms whose images lie 13.3 Å apart, but not every run there finished and came to rest. So they all keep the first cell's energies.", "As the Fermi level rises through the gap, the defect's charge goes from +2 to +1, then 0, then −2. (+2/+1) lies 0.46 eV above the valence-band top and 4.17 eV below the conduction-band bottom. (+1/0) lies 1.33 eV above the valence-band top and 3.29 eV below the conduction-band bottom. (0/−2) lies 3.52 eV above the valence-band top and 1.10 eV below the conduction-band bottom. It takes more than one electron at once (negative U), and there the charge −1 lies 0.54 eV higher.", "Counting from the valence-band top, the study from r²SCAN's energies, in the same gap, has (+2/+1) at 0.75 eV; (+1/0) at 1.37 eV; (0/−2) at 3.47 eV.", "At a charge of −2, it has 4 Ga at 1.94 to 2.07 Å and 2 O at 2.24 to 2.28 Å, and one O atom has moved 1.2 Å away from it. At a charge of 0, it has 1 O at 1.44 Å, and one O atom has moved 0.7 Å away from it. At a charge of +1, with one unpaired electron and 85% of the atoms' spin on two O, it has 1 O at 1.32 Å, and one O atom has moved 0.7 Å away from it. At a charge of +2, with two unpaired electrons and 81% of the atoms' spin on three O, it has 1 O at 1.30 Å.", "The defect's own relaxation in HSE06 gained 0.19 eV at +2, 0.07 eV at +1, 0.06 eV at 0, 0.08 eV at −1 and 0.05 eV at −2.", "At a charge of +1 the defect can capture an electron from the conduction-band bottom, which frees 3.29 eV. The atoms then move, by 2.7 amu^½ Å in mass-weighted distance, and give 1.55 eV to phonons, so the emission peaks at 1.74 eV. Of that relaxation, 0.40 eV is the correction for the cell's size, mostly for the ions' polarisation beyond it. The motion and its forces are only those within the cell. By the forces that set off that motion, the phonons' mean energy is 91 meV, and so the Huang–Rhys factor is 17. That makes the band 0.89 eV wide at half its height in the cold, and 0.91 eV at 300 K. The two states' parabolas cross 0.48 eV up, which is the classical barrier to capture without light. Any error in HSE06's gap passes into these energies. Stiff modes rule the phonons' mean energy, so the Huang–Rhys factor is a lower bound. In our one test, HSE06 put the emission of C in GaN 0.6 eV too low.", "HSE06 often makes so wide a gap too narrow, by a few tenths of an eV or, in the widest, by over 2 eV, so levels may lie further from one edge or both than is given, and one just inside the true gap may be missed.", "The remaining notes are on the crystal's structure and ground state.", "The crystal lies 18 meV per atom above another structure of this formula, a measured one (COD 2004987) in space group C2/m."]}, "run_times": {"this_property": ["Our DFT code, r²SCAN single point (10 atoms, 98 k-points): 4 s on 4 vCPUs (AMD EPYC).", "Our DFT code, HSE06 single point with band energies (10 atoms, 4×4×4 k-mesh, bands at 1 k-point): 14 s on 16 vCPUs (AMD EPYC).", "Our DFT code, r²SCAN single point with band energies (10 atoms, 6×6×6 k-mesh, bands at 4 k-points): 6 s on 4 vCPUs (AMD EPYC).", "Our DFT code, r²SCAN DFPT Γ-point phonons, permittivity and Born charges with their ground state (10 atoms, 98 k-points, 98-point k-mesh for the density and further k-points of its own for the field's response): 11 s on 16 vCPUs (AMD EPYC).", "pydefect, finite-size charge corrections, 36 runs: 2 to 4 s each on 4 vCPUs, summing to 81 s.", "Its runs, timed or not, include those on the perfect crystal, and the semilocal search for the defect's structures."]}}